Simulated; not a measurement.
{"property": "binding of a point defect to a dislocation", "host": "ZnO", "host_structure": "wurtzite", "dislocation": "threading screw (c-type) dislocation", "burgers_vector": "[0001], 5.21 Å long", "line": "[0001]", "form": "a bonding from a further search", "defect": "As in place of O", "series": ["Substitutes for O, and its vacancy, at the threading screw (c-type) dislocation in ZnO, by defect", "As in place of O at the dislocations of ZnO, by dislocation"], "definition": "The defect's energy in the perfect crystal less that at its best place found at the core, each over the same cell without it, so that a positive value means attraction. The defect is defined by the atoms added and removed, and may take any shape. The main value has the Fermi level at the middle of each method's own gap, and on each side the charge that HSE06 makes stable there, among those found. The cores' own bands keep their filling. The guest has left its site and is bonded to three or more O, as when it changes places with a neighbour, but only in the perfect crystal. No start had the guest and that neighbour far apart, which may be lower still.", "cell": "A periodic cell of 672 atoms, 10.4 Å long along the line, has two straight dislocations of opposite sign. Each lies 19 Å from the nearest other, and the cell was strained to cancel its mean stress, except along the line. One dislocation takes the defect.", "method": "Plane-wave PAW DFT in our DFT code, at 0 K, with no vibrations or spin–orbit coupling. Every run has a cutoff of 330 eV (the middle of its fade, and below the program's default for many elements) and Gaussian smearing of 0.01 eV. r²SCAN relaxed the structures, at its own lattice. The values in HSE06 and a dielectric-dependent r²SCAN hybrid (23.0% exact exchange, which is 1/ε∞ in r²SCAN) are single points on those. Each supercell's energy follows our DFT code's search for lower electronic states, magnetic ones included. The reference is a perfect supercell of 672 atoms with the same length along the line. Forces are under 0.02 eV/Å, at the k-point (¼, ¼, ¼). Charged cells have Kumagai and Oba's correction, with r²SCAN's static permittivity (a mean of 9.1), and the two cells are aligned by the potential at the atoms farthest from the cores. A charge counts only where our own test finds its carriers bound to the defect, and not spread through the cell or along a core. A carrier that only a hybrid's own relaxation would trap is missed.", "search": "At the core the learned potential PET-MAD made 62 relaxations, from unlike sites and from random leaps. At each charge of the main search another learned potential relaxed 42 starts. DFT relaxed 47 structures: the lowest of those and some sites picked for their strain or bonding, and at other charges its own lowest and some with a bond opened, and some in which the guest had changed places with a neighbour, on selected bonds only. The perfect crystal was searched likewise, with 21 in DFT, some from such a change of places. At the charge +1 in the perfect crystal, r²SCAN's lowest state is a triplet, but the energy in HSE06 is that of another structure (1 O + 3 Zn at 2.02–2.39 Å), which in r²SCAN has no net spin and lies 0.29 eV higher.", "known_errors": "This kind of calculation missed its small check against measurements. In Si, r²SCAN binds neutral O 44% and neutral B 90% more strongly than measured, and neutral Au 53% more weakly, though measurements average over sites. A weaker check of sites, mostly against images of nitride alloys, passed with 9 of 10: in eight cases in GaN, AlN and diamond (four from one experiment) r²SCAN puts the solute on the observed side of the core, as its size alone would, and in GaN it picks the dislocation that gathers more Al, but not the one that gathers more Mg. Binding energies in other hosts, and the charge levels, are unchecked. In 15 repeats, a cell with 1.8 times the atoms changed r²SCAN's binding by 0.025 eV (3%) on average, and by up to 0.08 eV (20%) for a charged dopant in GaAs. In 5, a longer line changed it by 0.016 eV (1%) on average. In 29 random cases, two searches from different seeds, one twice as wide and neither with exchanges of atoms, gave main values within 0.05 eV in 25. For a vacancy and an interstitial in SiC they differed by 0.6 and 0.7 eV (19 and 66%). In 6 cases the energy at some charge differed by over 0.1 eV, so the other charges and the levels are less sure. On 67 bindings in 14 semiconductors, r²SCAN in VASP differed by 0.024 eV (2%) on average, and at most by 0.18 eV (43%), for Cu in InP. That leaves out five in which VASP ended in another spin state, and those in which it gave no value. In 58 tests of r²SCAN, PBEsol and RPBE on small cells, these settings gave forces within 0.5% of those at 600 eV with the default cores.", "doubts": ["Some of these results are doubtful; see the notes after them."], "charge": {"at_the_core": 3, "in_the_perfect_crystal": 3}, "binding_energy_eV": {"r²SCAN": 5.22, "HSE06": 5.48, "dielectric-dependent r²SCAN hybrid": 5.76}, "by_charge": {"+5": {"r²SCAN at the core": "3 O at 1.75–1.78 Å, 0.0 μB", "binding_eV": {"r²SCAN": 4.49, "HSE06": 4.71}}, "+3": {"binding_eV": {"r²SCAN": 5.22, "HSE06": 5.48}}, "+2": {"r²SCAN at the core": "2 O at 1.81–1.84 Å, 1.0 μB", "r²SCAN in the perfect crystal": "4 Zn at 2.45–2.48 Å, 3.0 μB", "binding_eV": {"r²SCAN": 5.11}}, "+1": {"r²SCAN at the core": "1 O at 1.79 Å, 0.0 μB", "r²SCAN in the perfect crystal": "4 Zn at 2.39–2.41 Å, 2.0 μB", "binding_eV": {"r²SCAN": 4.27, "HSE06": 4.8}}, "0": {"r²SCAN at the core": "6 Zn + 1 O at 2.46–3.03 Å, 1.0 μB, and metastable, as freeing carriers to a band gains 0.86 eV", "r²SCAN in the perfect crystal": "4 Zn at 2.33–2.34 Å, 1.0 μB"}, "−1": {"r²SCAN at the core": "6 Zn at 2.45–2.58 Å, 0.0 μB, and metastable, as freeing carriers to a band gains 0.19 eV", "r²SCAN in the perfect crystal": "4 Zn at 2.29–2.30 Å, 0.0 μB"}}, "charge_levels": {"about": "Transitions between the charges that count, in eV above the perfect crystal's valence edge, so with no shallow, hydrogen-like ones. HSE06 has only the charges that r²SCAN makes stable, or nearly so, in or near its gap, at the core or in the crystal. The core's are given only within the window in which the clean core stays neutral, as judged by the clean array's bands and by opening or forming a bond to trap two carriers, with like trials of one. Here it's narrowed by a deeper trap, which separate runs found by relaxing a guest's charged form without the guest.", "r²SCAN": {"crystal's_gap": 1.26, "in_the_perfect_crystal": {"+5/+1": 0.33, "+1/0": 0.52, "0/−1": 1.08}, "window": [0.1, 1.17], "at_the_core": {"+3/+2": 0.76, "+2/+1": 0.81}, "binding_eV_with_the_Fermi_level_at_the_window's_ends": [4.71, 3.53]}, "HSE06": {"crystal's_gap": 2.54, "in_the_perfect_crystal": {"+5/+3": 1.23, "+3/0": 1.31, "0/−1": 1.93}, "window": [0.81, 2.42], "at_the_core": {"+5/+3": 0.84, "+3/+2": 1.63, "+2/+1": 1.67, "+1/−1": 2.32}, "binding_eV_with_the_Fermi_level_at_the_window's_ends": [4.71, 3.38]}}, "by_place": {"about": "r²SCAN's binding at each unlike place that it relaxed, with the charge −1 there and in the perfect crystal. It leaves out 6 where the defect didn't hold that charge or the other dislocation changed, which may be lower. Where the guest has left its site, x and y are its own, and the volume is that site's.", "columns": ["x from the core's middle (Å)", "y", "the clean site's volume (% over the crystal's)", "nearest atoms", "binding (eV)"], "rows": [[0.8, 1.5, 17.6, "6 Zn at 2.45–2.58 Å", 3.15], [-8.1, 9.3, 0.0, "4 Zn at 2.29–2.30 Å", 0.04, "between the dislocations"]]}, "structures_in_r²SCAN": {"about": "Of the main states. Atoms are given in Å from the guest, with z along the line, and at the core y normal to {1-100}. The crystal's nearest neighbours are 1.97 Å apart. A Löwdin charge depends on its basis, and suits only a comparison of the two places.", "clean_core": {"period_ang": 10.42, "in_10.42_ang_of_line": {"rings_of_3_4_5_or_7_atoms": {"4": 4}, "atoms_without_their_four_usual_neighbours": {"O bonded to 3 Zn": 2, "Zn bonded to 3 O": 2}}, "shortest_and_longest_bonds_ang": {"Zn–O": [1.87, 2.15]}, "least_and_greatest_bond_angle_deg": [79, 162]}, "at_the_core": {"ang_from_the_core's_middle": 0.8, "clean_site's_Voronoi_volume_percent_over_the_crystal's": -3.3, "clean_site's_neighbours": {"Zn": 4}, "electron's_potential_energy_at_the_clean_site_over_the_far_atoms'_eV": -0.05, "ang_off_its_site": 1.2, "host_atoms_that_moved_over_0.3_bonds": 6, "Lowdin_charge_e": 0.31, "moment_added_to_the_cell_muB": 0.0, "charge_correction_eV": 0.46, "atoms": ["As 0.00 0.00 0.00", "O -0.80 0.37 1.56", "O 0.25 1.68 -0.65", "Zn 1.95 -1.11 0.90", "Zn -1.83 -1.00 -1.24", "O 1.79 -0.99 -2.44", "Zn 0.03 2.18 2.33", "Zn 0.05 -0.72 -3.11", "Zn -2.85 0.07 1.50", "O -1.46 -2.88 -0.82", "Zn 0.33 2.15 -2.54", "Zn 2.01 2.67 -0.37", "O 1.88 -2.84 -0.05"]}, "in_the_perfect_crystal": {"nearest_atoms": "3 O at 1.82–1.83 Å", "ang_off_its_site": 1.93, "host_atoms_that_moved_over_0.3_bonds": 1, "Lowdin_charge_e": 1.08, "moment_added_to_the_cell_muB": 0.0, "charge_correction_eV": 0.46, "shape": "The guest has left its site and is bonded to O, as when it changes places with a neighbour.", "atoms": ["As 0.00 0.00 0.00", "O 0.16 1.74 -0.50", "O 1.59 -0.72 -0.50", "O 0.15 0.09 1.83", "Zn -1.58 -0.90 2.59", "O 0.03 0.02 -3.19", "Zn 1.70 -0.88 -2.63", "Zn 0.08 1.92 -2.63", "Zn 1.72 -2.81 0.03", "Zn -1.58 2.90 0.02", "Zn 1.80 -0.91 2.66", "Zn 0.10 2.02 2.65", "Zn -1.60 -0.92 -2.81", "Zn 1.81 2.91 0.05", "Zn 3.43 0.12 0.05", "Zn -3.52 0.32 0.17", "Zn -1.49 -3.21 0.18"]}}, "notes_on_the_results": {"doubts": ["Atoms over two bonds from the defect moved by up to 0.7 Å, so the core has shifted or been rebuilt, and the value holds for one defect in each 10 Å of line."]}, "run_times": ["r²SCAN relaxation of the host alone in the dipole's cell, with a search for lower electronic states, in our DFT code (672 atoms): 1,068 s on 32 vCPUs (AMD EPYC).", "a search of a defect's sites and shapes, with the learned potential PET-MAD, 2 runs (672 atoms): 316 to 504 s each on 16 vCPUs (AMD EPYC).", "r²SCAN relaxation of the defect in the dipole's cell, with a search for lower electronic states, in our DFT code, 47 runs (672 atoms): 40 to 365 s each on one H100.", "relaxations with a learned potential, and not DFT, 12 runs (672 atoms): 6 to 48 s each on one shared H100.", "r²SCAN relaxation of the host after the guest has left, in the dipole's cell, with a search for lower electronic states, in our DFT code, 12 runs (672 atoms): 42 to 75 s each on one H100.", "HSE06 single point of the defect in the dipole's cell, with a search for lower electronic states, in our DFT code, 5 runs (672 atoms): 85 to 102 s each on one H100.", "HSE06 single point of the host alone in the dipole's cell, with a search for lower electronic states, in our DFT code (672 atoms): 81 s on one H200.", "r²SCAN relaxation of carriers that the clean core traps, in the dipole's cell, with a search for lower electronic states, in our DFT code, 2 runs (672 atoms): 901 to 4,729 s each on 32 vCPUs (AMD EPYC).", "r²SCAN relaxation of carriers that the clean core traps, in the dipole's cell, with a search for lower electronic states, in our DFT code, 7 runs (672 atoms): 38 to 135 s each on one H100.", "HSE06 single point of carriers that the clean core traps, in the dipole's cell, with a search for lower electronic states, in our DFT code (672 atoms): 85 s on one H100.", "dielectric-dependent r²SCAN hybrid single point of the defect in the dipole's cell, with a search for lower electronic states, in our DFT code (672 atoms): 114 s on one H100.", "dielectric-dependent r²SCAN hybrid single point of the host alone in the dipole's cell, with a search for lower electronic states, in our DFT code (672 atoms): 113 s on one H100.", "r²SCAN relaxation of the host alone in the perfect supercell, with a search for lower electronic states, in our DFT code (672 atoms): 620 s on 32 vCPUs (AMD EPYC).", "r²SCAN relaxation of the defect in the perfect supercell, with a search for lower electronic states, in our DFT code, 21 runs (672 atoms): 37 to 320 s each on one H100.", "HSE06 single point of the defect in the perfect supercell, with a search for lower electronic states, in our DFT code, 6 runs (672 atoms): 84 to 120 s each on one H100.", "HSE06 single point of the host alone in the perfect supercell, with a search for lower electronic states, in our DFT code (672 atoms): 86 s on one H200.", "dielectric-dependent r²SCAN hybrid single point of the defect in the perfect supercell, with a search for lower electronic states, in our DFT code (672 atoms): 114 s on one H100.", "dielectric-dependent r²SCAN hybrid single point of the host alone in the perfect supercell, with a search for lower electronic states, in our DFT code (672 atoms): 106 s on one H200."]}